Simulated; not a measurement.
{"formula": "Ba4HfRu3O12", "space_group": "R-3m", "property": "refractive index and optical absorption", "method": {"name": "r²SCAN by independent particles, moved to HSE06's gap, without excitons, local fields, phonons or spin–orbit coupling", "program": "dft", "known_error": "We have no test on magnets, and in our tests on 54 other crystals with direct gaps over 1.2 eV, it missed the refractive index measured below the gap by 3% on average."}, "notes": ["The onsets share the error of HSE06's gap. In our one test on a magnet of a 4d or 5d metal HSE06's gap was about 2 eV wider than the measured one, and in 44 magnetic insulators of 3d metals it missed by 0.7 eV on average.", "The remaining notes are on the crystal's structure and ground state.", "The magnetic orders were compared without spin–orbit coupling, which is strong on Ru, and can change which is lowest.", "r²SCAN can choose the wrong magnetic order, or give one to a crystal that really has none."], "caution": "Some of these results are doubtful; see the notes after them.", "structure": {"cell": {"a": 5.8, "c": 28.844}, "sites": [["Ba", "6c", 0, 0, 0.1288], ["Ba", "6c", 0, 0, 0.2867], ["Hf", "3a", 0, 0, 0], ["Ru", "3b", 0, 0, 0.5], ["Ru", "6c", 0, 0, 0.4125], ["O", "18h", 0.1553, 0.8447, 0.4555], ["O", "18h", 0.1641, 0.8359, 0.6259]], "relaxed_in": "r²SCAN", "starting_structure": "a guess, made by putting other elements into another crystal's structure, and relaxing or resizing it with learned potentials"}, "values": {"refractive_index_at_long_wavelengths": 2.85, "electronic_permittivity": 8.11, "refractive_index_at_589_nm": 2.03, "refractive_index_at_589_nm_by_polarisation": {"across c": 2.0, "along c": 2.09}, "birefringence_at_long_wavelengths": 1.155, "birefringence_at_589_nm": 0.234, "abbe_number": null, "onset_of_direct_absorption_at_1_per_μm_eV": 1.43, "onset_above_band_gap_eV": 0.07, "onset_of_direct_absorption_at_10_per_μm_eV": 1.48, "direct_absorption_at_589_nm_per_μm": 6.6, "efficiency_of_an_ideal_solar_cell_0.5_μm_thick_by_direct_absorption_percent": 31.0}, "ground_state": {"method": "r²SCAN", "program": "dft", "energy_above_hull_meV_per_atom": 0, "magnetic_order": "antiferromagnetic", "kind_of_order_is_decided_in_this_method": false}, "notes_on_the_results": {"notes": ["Every transition is moved up by 1.02 eV, which makes the least direct gap 1.40 eV, as in HSE06. The band gap in HSE06 is 1.35 eV, and without phonons nothing is absorbed between the two.", "The transition across r²SCAN's least direct gap is forbidden or nearly so: its Kane energy 2|p|²/m is under 0.01 eV. No transition at that point up to 3.0 eV higher has a mean Kane energy of 1 eV. But absorption is strong just above that gap, so the transition across the least direct gap doesn't describe the edge.", "The polarisations' onsets lie close together: their spread, from where one reaches 1 per μm to where all do, is 0.06 eV.", "Up to 8 eV, the mean ε₂, smoothed, has peaks of 14 at 1.6 eV, 9.2 at 2.6 eV, 3.0 at 4.4 eV and 7.8 at 7.0 eV.", "Light of 589 nm lies above the direct gap, so the index there is the real part of a complex one, which we haven't tested and which can change fast with the wavelength. The mean index rises by 1.9462 from 656 to 486 nm, for an Abbe number of 0.5, which doesn't count, since the crystal absorbs at or near those wavelengths.", "Sunlight (AM1.5G) offers 34.5 mA/cm² above the band gap of 1.35 eV, of which a film 500 nm thick on a mirror, with no reflection at its front, absorbs 31.8. With only the radiative loss of a perfect absorber with that gap, a film's efficiency would be 31.0%. That is as uncertain as the absorption near the edge.", "The shift exceeds the gap that it corrects, so the strength of the absorption near the edge is uncertain. Where that absorption is strong, the index is uncertain too, even at long wavelengths. In a magnet one shift for all transitions is crude, and those within an ion's own shell, which colour many such crystals, are missing. Its magnetic order, with its orbitals, has less symmetry than the given structure, and so adds to any difference between polarisations. Domains, or warmth, would average that part out.", "The order of its spins splits polarisations that the given structure makes alike, so the spread of the onsets is unsure, and the birefringence may owe something to that order.", "HSE06 can hold up moments and open a false gap in a compound of a 4d or 5d metal that is really a metal, as many ruthenates and molybdates are.", "The remaining notes are on the crystal's structure and ground state.", "The magnetic order is undecided, since the states that were compared may fill their orbitals differently.", "Without a U, the gap in r²SCAN of a compound with moments on an open d shell can be several times too narrow."]}, "run_times": {"this_property": ["HSE06 single point with band energies (40 atoms, 12 k-points, bands at 7 k-points, spin-polarised): 81 s on 32 vCPUs (AMD EPYC).", "r²SCAN single point with independent-particle optics, 2 runs (40 atoms, 196 k-points, spin-polarised): 3.3 min (1 k-point for the optics, 126 empty bands) and 2.1 h (200 empty bands) on 16 vCPUs (AMD EPYC).", "Together these used 35 vCPU-hours."]}}